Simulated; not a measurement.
{"formula": "ScNi2Al", "space_group": "Fm-3m", "property": "plasma frequency and Fermi velocity", "method": {"name": "r²SCAN", "program": "The DFT code and BoltzTraP2 26.3.1", "known_error": "In our tests on 28 metals, its plasma frequencies missed the measured ones by 13% in the median and were mostly too high, most of all in the magnets Fe and FeSn, at 1.7 and 2.6 times the measured."}, "notes": ["BoltzTraP2 interpolated the bands from 145 irreducible k-points. The sums over the Fermi surface are at 300 K, without spin–orbit coupling. The plasma frequency is Drude's, unscreened. All electrons are taken to have one mean free path λ, which isn't calculated. Correlations that make electrons heavier are left out."], "structure": {"cell": {"a": 6.007}, "sites": [["Sc", "4a", 0, 0, 0], ["Ni", "8c", 0.25, 0.25, 0.25], ["Al", "4b", 0.5, 0.5, 0.5]], "relaxed_in": "r²SCAN", "starting_structure": "a calculated one from the Materials Project"}, "values": {"plasma_frequency_eV": 5.41, "rms_fermi_velocity_1e5_m_per_s": 5.3, "resistivity_times_mean_free_path_1e-16_ohm_m2": 9.01}, "ground_state": {"method": "r²SCAN", "program": "dft", "energy_above_hull_meV_per_atom": 0, "magnetic_order": "none"}, "run_times": {"this_property": ["r²SCAN single point with band energies, 3 runs (4 atoms, 9×9×9 k-mesh): from 2 s (bands at 56 k-points) to 4 s (bands at 320 k-points) on 4 vCPUs (AMD EPYC), summing to 9 s.", "BoltzTraP2, band interpolation and Boltzmann transport, 2 runs (4 atoms, 4 bands): 9 s (56 irreducible k-points) and 9 s (145 irreducible k-points) on 4 vCPUs (Intel Xeon).", "Together these used 1.8 vCPU-minutes."]}}